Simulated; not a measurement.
{"series": "Sharp joins with RuAl(110)", "what_changes": "the other conductor, and with it the match of the lattices", "about": "These values are gathered from the members' own records, and the series may have further members that aren't given here. A pair of members is compared in the methods that have both. The methods disagree on it if two put it in opposite orders, each by more than any stated margin, and it's otherwise too close to tell if one is within that margin. Signs are counted likewise. A percentage is null where the mean size is within the margin. Agreement between methods doesn't show that they're right.", "quantities": [{"quantity": "the specific resistance at 300 K, in fΩ m²"}, {"quantity": "the work of adhesion (the least, where several interfaces were parted), in J/m²", "methods_and_checks": ["Plane-wave DFT, at 0 K, with the other methods as single points. Works of adhesion missed our lab check, on 12 similar pairs, nearly all with Cu. Clean cells at 0 K differed from the measurements, most of which were made hot, by 99% of their size on average (10 too high)."], "members": [{"member": "Cu(111)", "note": "18:8 cells of Cu:RuAl, with their closest rows 0° apart and strains of up to 1.3%.", "r²SCAN": 3.15, "PBEsol": 3.33, "RPBE": 2.43}, {"member": "Al(111)", "note": "13:7 cells of Al:RuAl, with their closest rows 0° apart and strains of up to 1.2%.", "r²SCAN": 3.84, "PBEsol": 3.88, "RPBE": 3.2}, {"member": "Al3Sc(111)", "note": "12:5 cells of RuAl:Al3Sc, with their closest rows 19° apart and strains of up to 1.6%.", "r²SCAN": 3.35, "PBEsol": 3.47, "RPBE": 2.8}, {"member": "C54 TiSi2(001)", "note": "8:5 cells of RuAl:TiSi2, with their closest rows 24° apart and strains of up to 1.1%.", "r²SCAN": 4.06, "PBEsol": 4.24, "RPBE": 3.44}, {"member": "Co(0001)"}, {"member": "CoAl(110)"}, {"member": "Ir(111)", "note": "15:8 cells of Ir:RuAl, with their closest rows 0° apart and strains of up to 1.7%.", "r²SCAN": 4.76, "PBEsol": 5.01, "RPBE": 3.98}, {"member": "IrAl(110)", "note": "2:2 cells of RuAl:IrAl, with their closest rows 0° apart and strains of up to 0.2%.", "r²SCAN": 4.94, "PBEsol": 5.04, "RPBE": 4.13}, {"member": "Mo(110)", "note": "4:2 cells of Mo:RuAl, with their closest rows 0° apart and strains of up to 2.8%.", "r²SCAN": 5.54, "PBEsol": 5.69, "RPBE": 4.74}, {"member": "MoSi2(110)", "note": "11:8 cells of RuAl:MoSi2, with their closest rows 13° apart and strains of up to 2.1%.", "r²SCAN": 3.69, "PBEsol": 3.93, "RPBE": 3.13}, {"member": "N-terminated TiN(111)", "note": "10:6 cells of TiN:RuAl, with their closest rows of metal atoms 19° apart and strains of up to 1.2%.", "r²SCAN": 2.76, "PBEsol": 3.33, "RPBE": 2.0}, {"member": "N-terminated rock-salt TaN(111)", "note": "12:8 cells of TaN:RuAl, with their closest rows of metal atoms 8° apart and strains of up to 2.2%. At the TaN's face with the upper RuAl, 8 of the outer plane's 12 Ta atoms in a repeat lie 2.0 to 2.1 Å out from their sites, beyond the outer N plane's mean height. So that face is N-terminated only as it was cut. Beneath that N plane, one level of the TaN is crossed by only 12 Ta–N bonds under 2.6 Å, for the crystal's 36. In single points by PBEsol, a form with whole crystals is lower. Its work is counted to the lower of two forms of the bare TaN, rebuilt or as cut, and so needn't be that of a quick cleavage. No cut within the TaN was tried, though one through its thinned Ta plane may well be weaker.", "r²SCAN": 1.99, "PBEsol": 1.62, "RPBE": 1.62}, {"member": "NiAl(110)", "note": "2:2 cells of NiAl:RuAl, with their closest rows 0° apart and strains of up to 2.1%.", "r²SCAN": 4.5, "PBEsol": 4.59, "RPBE": 3.75}, {"member": "NiSi(010)", "note": "9:4 cells of RuAl:NiSi, with their closest rows 9° apart and strains of up to 2.0%.", "r²SCAN": 4.17, "PBEsol": 4.37, "RPBE": 3.44}, {"member": "Rh(111)", "note": "10:5 cells of Rh:RuAl, with their closest rows 0° apart and strains of up to 2.5%.", "r²SCAN": 4.46, "PBEsol": 4.76, "RPBE": 3.72}, {"member": "RhAl(110)", "note": "2:2 cells of RuAl:RhAl, with their closest rows 0° apart and strains of up to 0.1%.", "r²SCAN": 4.75, "PBEsol": 4.86, "RPBE": 3.96}, {"member": "Ru(0001)", "note": "10:5 cells of Ru:RuAl, with their closest rows 0° apart and strains of up to 2.5%.", "r²SCAN": 4.64, "PBEsol": 4.91, "RPBE": 3.9}, {"member": "Si-terminated CoSi2(111)", "note": "8:8 cells of RuAl:CoSi2, with their closest rows 9° apart and strains of up to 2.1%.", "r²SCAN": 3.32, "PBEsol": 3.49, "RPBE": 2.72}, {"member": "Si-terminated NiSi2(111)", "note": "8:8 cells of RuAl:NiSi2, with their closest rows 9° apart and strains of up to 1.4%. The given form has 12 atoms added to the upper NiSi2's perfect face. That takes diffusion, so a real interface needn't reach it. The upper NiSi2 is Si-terminated as cut and when bare, but here its first layer is 4 Ni + 8 Si.", "r²SCAN": 3.21, "PBEsol": 3.36, "RPBE": 2.67}, {"member": "Ta-terminated rock-salt TaN(111)", "note": "12:8 cells of TaN:RuAl, with their closest rows of metal atoms 8° apart and strains of up to 2.2%. These values are for the TaN's ideal Ta face. The lowest form that we found with N moved out from beneath such a face (2 N, where each plane has 12 sites) is 0.04 J/m² lower in r²SCAN (0.8% of that interface's work). Parting that form where it has such N takes 4.49 J/m² in r²SCAN, counted to bare TaN that keeps the moved N, and not to the ideal bare face, which mostly lies higher.", "r²SCAN": 5.17, "PBEsol": 5.3, "RPBE": 4.44}, {"member": "Ti(0001)", "note": "10:6 cells of Ti:RuAl, with their closest rows 19° apart and strains of up to 0.8%.", "r²SCAN": 4.54, "PBEsol": 4.79, "RPBE": 3.96}, {"member": "Ti-terminated TiN(111)", "note": "10:6 cells of TiN:RuAl, with their closest rows of metal atoms 19° apart and strains of up to 1.2%.", "r²SCAN": 4.73, "PBEsol": 4.87, "RPBE": 4.08}, {"member": "TiN(001)", "note": "4:3 cells of TiN:RuAl, with their closest rows of metal atoms 11° apart and strains of up to 2.9%.", "r²SCAN": 2.18, "PBEsol": 2.26, "RPBE": 1.54}, {"member": "W(110)", "note": "11:6 cells of W:RuAl, with their closest rows 9° apart and strains of up to 0.9%.", "r²SCAN": 4.83, "PBEsol": 5.01, "RPBE": 4.14}, {"member": "WSi2(110)", "note": "11:8 cells of RuAl:WSi2, with their closest rows 13° apart and strains of up to 2.1%.", "r²SCAN": 3.84, "PBEsol": 4.07, "RPBE": 3.27}]}]}